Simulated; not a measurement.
{"formula": "Mn3Al10", "space_group": "P6_3/mmc", "property": "dilute substitutional solute", "of": {"solute": "Se"}, "method": {"name": "r²SCAN supercell, relaxed in a fixed cell and corrected for its strain", "program": "dft", "known_error": "In pure non-magnetic metals, plain r²SCAN missed 22 measured heats of solution by 0.13 eV on average and up to 0.5, 32 changes of volume by 0.6 Å³ and up to 3.8, with transition metals' the worst, and 18 bindings with a vacancy by 0.07 eV and up to 0.2, and all three heats at saturation were 0.3 to 0.7 eV too high; no compound was checked; no magnet was checked in this functional."}, "notes": ["One atom of Se took the place of one of Al or Mn in an antiferromagnetic supercell of 78 atoms that repeats every 10.9 Å, and the atoms were relaxed in the fixed cell. Each of four unlike sites was calculated.", "An element's sites are numbered in the order in which the structure lists them.", "The remaining notes are on the crystal's structure and ground state.", "r²SCAN can give a metal moments that are too large, or that the real one lacks, and can choose the wrong order."], "structure": {"cell": {"a": 7.517, "c": 7.864}, "sites": [["Mn", "6h", 0.1173, 0.2346, 0.25], ["Al", "2a", 0, 0, 0], ["Al", "6h", 0.4574, 0.9148, 0.25], ["Al", "12k", 0.2041, 0.4082, 0.5632]], "relaxed_in": "r²SCAN", "starting_structure": "a calculated one from the Materials Project"}, "values": {"replaces": "Al", "site": ["Al", "6h", 0.4574, 0.9148, 0.25], "heat_of_solution_from_its_element_eV": 0.71, "chemical_potential_of_the_replaced_atom_for_that_heat_from_its_element_eV": -0.1, "heat_of_solution_at_saturation_eV": 2.32, "change_of_volume_Å3_per_solute_atom": 6.3}, "ground_state": {"method": "r²SCAN", "program": "dft", "energy_above_hull_meV_per_atom": 0, "magnetic_order": "antiferromagnetic"}, "notes_on_the_results": {"notes": ["Its heat of solution on Al2 is 0.71 eV, counted from trigonal Se (space group P3_121). That is for the growth of the host that favours the solute most, with a chemical potential, counted from the element at 0 K, of −0.10 eV for Al, in equilibrium with solid Mn₃Al₅ from Alexandria. The heat would be 1.01 eV on Al3, 1.65 eV on Al1 and 2.00 eV on Mn, in the growth that favours each. So those differences needn't be site preferences. The Se prefers the site of Al2 to that of Mn by 1.63 eV where the host is grown poorest in Al, and the site of Al2 to that of Mn by 1.19 eV where it is poorest in Mn. At saturation the heat on Al2 is 2.32 eV, with chemical potentials, counted from the elements at 0 K, of −1.61 eV for Se and −0.10 eV for Al, in equilibrium with solid Al₇Se₁₀ (structure by analogy) and solid Mn₃Al₅ from Alexandria. That heat depends on how stable solid Al₇Se₁₀ and solid Mn₃Al₅ really are, for which only a predicted structure was used. The higher the heat at saturation, the less dissolves.", "With the Se on Al2, relaxing moves the nearest atoms: 2 Mn by 0.09 Å inwards; 6 Al by 0.04 to 0.16 Å outwards. The Se ends 0.44 Å off the site, and as nearest neighbours has 2 Mn at 2.43 Å and 10 Al at 2.67 to 3.23 Å. By the cell's stress and the host's bulk modulus, each atom of Se would swell the crystal by 6.3 Å³, or 43% of a mean atom's volume. The Se itself has next to no moment. The cell has a net moment of 0.14 μB.", "On Al3 the Se would change the volume by +7.1 Å³, and has 3 Mn at 2.59 to 2.65 Å and 10 Al at 2.60 to 3.16 Å. On Al1 it would change the volume by +1.6 Å³, and has 6 Mn at 2.47 Å and 6 Al at 2.80 Å. On Mn it would change the volume by +10.7 Å³, and has 2 Mn at 2.40 Å and 10 Al at 2.42 to 2.98 Å.", "No site between the atoms was calculated. Each cell was relaxed again after the Se had been pushed 0.3 Å off its place, so that no symmetry could hold it. That gained no more than 0.02 eV. A lower form may still have been missed. Zero-point motion and the entropy of vibrations are left out."]}, "run_times": {"this_property": ["Choice of a supercell: 2 s on 16 vCPUs (AMD EPYC).", "r²SCAN single point (26 atoms, 525 k-points, spin-polarised): 10 s on one H100 GPU.", "r²SCAN single point, 6 runs (spin-polarised): from 2.6 min (26 atoms, 525 k-points) to 9.5 min (78 atoms, 175 k-points) on 16 vCPUs (AMD EPYC), summing to 31 min.", "r²SCAN relaxation in a fixed cell, 12 runs (78 atoms, 3×3×3 k-mesh, spin-polarised): from 66 s (4 steps) to 3.1 min (5 steps) on 16 vCPUs (AMD EPYC), summing to 26 min.", "Together these used 15 vCPU-hours and 10 s of an H100.", "Its runs, timed or not, include those on the perfect crystal, but not any shared ones behind its elements' energies and its competing phases."]}}